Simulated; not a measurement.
{"series": "Zr through openings in monolayer 1T-HfS₂", "what_changes": "the opening", "about": "These values are gathered from the members' own records, and the series may have further members that aren't given here. A pair of members is compared in the methods that have both. The methods disagree on it if two put it in opposite orders, each by more than any stated margin, and it's otherwise too close to tell if one is within that margin. Signs are counted likewise. A percentage is null where the mean size is within the margin. Agreement between methods doesn't show that they're right.", "quantities": [{"quantity": "the barrier for one neutral atom to pass through, from where it lands on the upper face (0 where it falls into the opening; a low one can hide a deep trap, as it leaves out the energy to get away), in eV", "methods_and_checks": ["Plane-wave PAW DFT in our DFT code, on a neutral, free-standing sheet. r²SCAN+rVV10 (in TaS₂ and NbS₂, rev-vdW-DF2) relaxed the minima and paths, which the learned potential PET-MAD-S 1.6 proposed, and the other functionals are single points at its structures. The barriers are unchecked, as we found no measured one for a metal's passage through a known opening. Against related measurements, mostly on supported sheets or bulk crystals, r²SCAN+rVV10 missed two of our marks. Taking a top under the free atom's energy plus 0.3 eV as passable, it gave 4 of 5 reported outcomes (3 of them inferred with DFT's help), but not the only one that was blocked, Au at bilayer silica. For K on graphene it gave a binding 46% (0.46 eV) stronger, and a height just over 7% lower, than those on graphite, against marks of 25% and 7%. It met our marks on 6 bond lengths in graphene's holes (1.2% off on average; 4 are EXAFS fits of N-doped carbon powders) and on adatoms' sites and magnetism (5 of 6 right, but not Co's site). The search can miss a lower path or minimum. A second one, with other random starts and twice the effort, moved 5 of 58 random cases' barriers by over 0.1 eV: one down by 0.4 eV (53%), and four up by 8 to 14%. Another learned potential led DFT to a barrier over 0.1 eV lower in 2 of 27 (by 4 to 5%), and to such a deeper minimum in 1 of 28 (by 7% of its binding). Cells about twice as large moved 10 barriers by 0.05 eV on average (1.5% of their mean, but 45% of the smallest), and their binding energies by up to 7%, though the cases that depend most on the k-mesh weren't among them. In 4 cases VASP, on the same structures, differed by up to 0.02 eV in the barrier (at most 8%) and up to 0.13 eV in the binding energy (29% of that one)."], "members": [{"member": "no defect", "note": "The finer k-mesh moved r²SCAN+rVV10's binding energy from 5.29 to 4.85 eV, so it probably depends on the cell's size too.", "r²SCAN+rVV10": 3.08, "HSE06+rVV10": 3.03, "rev-vdW-DF2": 2.67, "RPBE": 2.71}, {"member": "one S vacancy in the upper face", "note": "On the way from below the atom meets a trap, out of which it has to climb about 2.6 eV in r²SCAN+rVV10, more than the barrier from that side. The finer k-mesh moved r²SCAN+rVV10's barrier from 1.91 to 2.48 eV, so it probably depends on the cell's size too.", "r²SCAN+rVV10": 2.48, "HSE06+rVV10": 2.61, "rev-vdW-DF2": 1.94, "RPBE": 1.89}]}, {"quantity": "the atom's binding energy in the deepest minimum that was found at the opening with the sheet's atoms in their places, from the free atom (positive where it binds), in eV", "methods_and_checks": ["Plane-wave PAW DFT in our DFT code, on a neutral, free-standing sheet. r²SCAN+rVV10 (in TaS₂ and NbS₂, rev-vdW-DF2) relaxed the minima and paths, which the learned potential PET-MAD-S 1.6 proposed, and the other functionals are single points at its structures. The barriers are unchecked, as we found no measured one for a metal's passage through a known opening. Against related measurements, mostly on supported sheets or bulk crystals, r²SCAN+rVV10 missed two of our marks. Taking a top under the free atom's energy plus 0.3 eV as passable, it gave 4 of 5 reported outcomes (3 of them inferred with DFT's help), but not the only one that was blocked, Au at bilayer silica. For K on graphene it gave a binding 46% (0.46 eV) stronger, and a height just over 7% lower, than those on graphite, against marks of 25% and 7%. It met our marks on 6 bond lengths in graphene's holes (1.2% off on average; 4 are EXAFS fits of N-doped carbon powders) and on adatoms' sites and magnetism (5 of 6 right, but not Co's site). The search can miss a lower path or minimum. A second one, with other random starts and twice the effort, moved 5 of 58 random cases' barriers by over 0.1 eV: one down by 0.4 eV (53%), and four up by 8 to 14%. Another learned potential led DFT to a barrier over 0.1 eV lower in 2 of 27 (by 4 to 5%), and to such a deeper minimum in 1 of 28 (by 7% of its binding). Cells about twice as large moved 10 barriers by 0.05 eV on average (1.5% of their mean, but 45% of the smallest), and their binding energies by up to 7%, though the cases that depend most on the k-mesh weren't among them. In 4 cases VASP, on the same structures, differed by up to 0.02 eV in the barrier (at most 8%) and up to 0.13 eV in the binding energy (29% of that one)."], "members": [{"member": "no defect", "note": "The finer k-mesh moved r²SCAN+rVV10's binding energy from 5.29 to 4.85 eV, so it probably depends on the cell's size too.", "r²SCAN+rVV10": 4.85, "HSE06+rVV10": 5.09, "rev-vdW-DF2": 5.47, "RPBE": 4.7}, {"member": "one S vacancy in the upper face", "note": "In r²SCAN+rVV10 a minimum away from the opening lies 0.33 eV deeper. The finer k-mesh moved r²SCAN+rVV10's barrier from 1.91 to 2.48 eV, so it probably depends on the cell's size too.", "r²SCAN+rVV10": 5.32, "HSE06+rVV10": 5.78, "rev-vdW-DF2": 5.73, "RPBE": 5.0}]}]}